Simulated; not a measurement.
{"formula": "Cu2SiSe2S", "space_group": "Cmc2_1", "property": "surface energy and band edges", "of": {"face": "(1 0 0)", "termination": "Se, with Cu at 0.15 Å beneath it as cut"}, "method": {"name": "r²SCAN on a slab, with HSE06 for the band edges that are marked so", "program": "dft", "known_error": "In our tests on ten faces, ionisation energies were on average 0.4 eV off in HSE06 and 0.8 in r²SCAN, and up to 1.1 and 1.7 too low (MgO), and seven faces' affinities 0.3 and 0.4 eV off on average, and up to 0.9 and 1.2; the surface energy is untested."}, "notes": ["The cut breaks 9.8 Cu–Se (2.45 Å) bonds per nm², for the two new faces together.", "The slab is bare and stoichiometric. A learned potential (PET-OMat) chose its cut and starting positions, from which r²SCAN relaxed it, with its middle held. A reconstruction may have been missed.", "The remaining notes are on the crystal's structure and ground state.", "r²SCAN puts Cu's and Ag's filled d levels too high, so such a compound's gap is typically 0.6 to 1.1 eV too narrow, and can close."], "caution": "The crystal's structure or ground state is in some doubt; see the notes after the results.", "structure": {"cell": {"a": 11.426, "b": 6.575, "c": 6.225}, "sites": [["Cu", "8b", 0.1508, 0.1731, 0], ["Si", "4a", 0, 0.3394, 0.4855], ["Se", "8b", 0.1636, 0.1768, 0.3826], ["S", "4a", 0, 0.3485, 0.8521]], "relaxed_in": "r²SCAN", "starting_structure": "a calculated one, made by putting other elements into a structure from the Materials Project or the Crystallography Open Database and relaxing it with the learned potential PET-OMat", "slab": {"atoms": 36, "thickness_A": 17.1, "surface_cell": {"a": 6.22, "b": 6.58, "gamma": 90.0}}}, "values": {"surface_energy_J_per_m2": 0.17, "ionisation_energy_eV": 4.86, "electron_affinity_eV": 3.76, "ionisation_energy_hse06_eV": 5.42, "electron_affinity_hse06_eV": 3.53, "gap_at_face_eV": 1.11, "tensile_surface_stress_averaged_over_directions_N_per_m": 0.2, "outer_atoms_move_out_from_slab_middle_A": {"Se": 0.07}}, "ground_state": {"method": "r²SCAN", "program": "dft", "energy_above_hull_meV_per_atom": 32, "magnetic_order": "none"}, "notes_on_the_results": {"notes": ["The remaining notes are on the crystal's structure and ground state.", "Another structure of this formula, one from our own calculations in space group Cc, lies 22 meV per atom below the crystal."]}, "run_times": {"this_property": ["The learned potential PET-OMat, first guess at the structure, which DFT may not use (12 atoms): 13 s on 4 vCPUs (AMD EPYC).", "The learned potential PET-OMat, screening and relaxations of candidate slabs, 3 runs (at most 128 atoms): from 55 s (1 face) to 4.8 min (12 faces) on 16 vCPUs (AMD EPYC), summing to 6.8 min.", "r²SCAN relaxation in a fixed cell (24 atoms, 9 k-points, cell with vacuum, 5 steps): 46 s on 4 vCPUs (Intel Xeon 6975P-C).", "r²SCAN relaxation in a fixed cell (48 atoms, 6 k-points, cell with vacuum, 6 steps): 37 s on 16 vCPUs (AMD EPYC).", "r²SCAN single point, 4 runs: from 20 s (12 atoms, 80 k-points) to 2.7 min (48 atoms, 8 k-points, cell with vacuum) on 4 vCPUs (Intel Xeon), summing to 4.7 min.", "r²SCAN relaxation in a fixed cell, 4 runs (cell with vacuum): from 19 s (36 atoms, 9 k-points, 4 steps) to 53 s (72 atoms, 6 k-points, 5 steps) on 16 vCPUs (AMD EPYC), summing to 2.0 min.", "r²SCAN single point, 7 runs: from 16 s (24 atoms, 4 k-points, cell with vacuum) to 62 s (36 atoms, 16 k-points, cell with vacuum) on 4 vCPUs (AMD EPYC), summing to 3.9 min.", "r²SCAN single point, 2 runs (cell with vacuum): 22 s (36 atoms, 25 k-points) and 52 s (72 atoms, 8 k-points) on 16 vCPUs (AMD EPYC).", "r²SCAN single point with band energies, 3 runs (cell with vacuum): from 35 s (36 atoms, 16 k-points, bands at 16 k-points) to 1.9 min (72 atoms, 8 k-points, bands at 14 k-points) on 16 vCPUs (AMD EPYC), summing to 3.3 min.", "r²SCAN single point with band energies, 2 runs (12 atoms, bands at 1 k-point): 12 s (36 k-points) and 14 s (64 k-points) on 4 vCPUs (AMD EPYC).", "HSE06 single point with band energies (12 atoms, 64 k-points, bands at 3 k-points): 42 s on 16 vCPUs (AMD EPYC).", "HSE06 single point, 3 runs (cell with vacuum): from 25 s (24 atoms, 4 k-points) to 2.0 min (48 atoms, 4 k-points) on 16 vCPUs (AMD EPYC), summing to 3.3 min.", "Together these used 5.5 vCPU-hours.", "These runs were for 3 cuts of its faces together."]}}